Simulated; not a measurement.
{"material": "a (111) superlattice of rock-salt MgO and ZnO, with 3 and 1 planes of cations in turn, stress-free", "wanted": "its energy against competing phases", "series": ["a (111) superlattice of rock-salt MgO and another oxide, with 3 and 1 planes of cations in turn, stress-free: that oxide changes", "a (hkl) superlattice of rock-salt MgO and ZnO, with 3 and 1 planes of cations in turn, stress-free: the layers' plane changes", "a (111) superlattice of rock-salt MgO and ZnO, stress-free: the number of planes of each changes"], "method": "Plane-wave PAW DFT in VASP 6.6.1 (a patched build, r10), at 0 K and without spin, in a neutral periodic cell, Mg₁₂Zn₄O₁₆. It has a cutoff of 600 eV, mostly the GW potentials, a correction for Pulay stress, and 16 k-points, moved a quarter of a step off Γ. The learned potential PET-MAD searched for distortions from 34 shaken starts, and PBEsol relaxed its lowest minimum. Each functional relaxed the atoms and the lattice itself, and went on downhill wherever a vibration at Γ was unstable, alone or with a strain, whose stiffness was taken from the learned potential. So only distortions with this cell's period were tried. Each other phase has its own search and relaxations, in a cell and on a k-mesh of its own. The wurtzite cell had no test of its vibrations in DFT. HSE06's energies are for the r²SCAN+rVV10 structures, as PBEsol's on a fine k-mesh plus the hybrid's change from it on a coarse one.", "definitions": "A formula unit is that of the undoped host, MgO, with its share of any added or missing atoms. Energies have no zero-point or thermal part, and no surfaces. A cell's framework is the bonds of the cations on Mg's sites, up to 1.3 times each one's mean length. The cell counts as its phase while it keeps most of the ideal framework's bonds, gains few others, and keeps roughly its shape, so it may be tilted, distorted, or rebuilt around a dopant. Coordinations are Hoppe's effective ones. Wurtzite includes its flattened form, in which each atom has five bonds. Other compounds of these elements, which weren't tried, may lie lower.", "known_errors": ["Against measurements, where the first method is judged by marks that were set beforehand.", "Whether (Be,Mg)O films grow as rock salt or as wurtzite, in r²SCAN+rVV10, PBEsol, the LDA and HSE06: it's right in 2, 2, 2 and 2 of 2 (mark 100%). That passes.", "No superlattice has a check against measurements.", "No energy of splitting has a check against measurements.", "In four cases, finer k-meshes moved these energies by up to 1.5 meV per formula unit (6% of that difference), and HSE06's by up to 4 meV (1% of that one).", "The learned potential slightly favours polar forms. Of the first 135 cells that were searched again from another seed, two ended lower, by 1 and 4 meV per formula unit. "], "a_formula_unit_could_split_into": {"rock-salt MgO": 0.75, "wurtzite ZnO": 0.25}, "its energy over the compounds into which it could split, in meV per formula unit": {"r²SCAN+rVV10": 38.0, "PBEsol": 53.4, "LDA": 51.5, "HSE06": 65.6, "methods_agree_on_the_sign": "yes"}, "each_phase_in_r²SCAN+rVV10": {"rock-salt": {"space_group": "R-3m", "a_b_c_A": [4.206, 4.206, 4.206], "volume_per_formula_unit_A3": 18.6, "mean_bond_A_and_coordination": {"Mg": [2.094, 6.0], "Zn": [2.129, 6.0]}, "framework's_bonds": {"ideal": 96, "lost": 0, "new": 0}, "largest_shift_from_an_ideal_site_A": 0.04, "HSE06_gap_eV": 5.29}, "rock-salt MgO": {"space_group": "Fm-3m", "a_b_c_A": [4.187, 4.187, 4.187], "volume_per_formula_unit_A3": 18.35, "mean_bond_A_and_coordination": {"Mg": [2.093, 6.0]}, "framework's_bonds": {"ideal": 48, "lost": 0, "new": 0}, "largest_shift_from_an_ideal_site_A": 0.0, "HSE06_gap_eV": 6.66}, "wurtzite ZnO": {"space_group": "P6_3mc", "a_b_c_A": [3.227, 3.229, 5.207], "volume_per_formula_unit_A3": 23.5, "mean_bond_A_and_coordination": {"Zn": [1.969, 4.0]}, "framework's_bonds": {"ideal": 16, "lost": 0, "new": 0}, "largest_shift_from_an_ideal_site_A": 0.03, "HSE06_gap_eV": 2.57}}, "run_times": ["a search with the learned potential PET-MAD, 3 runs (8 to 32 atoms): 26 to 58 s each on 16 vCPUs (AMD EPYC).", "PBEsol relaxation in VASP, 2 runs (32 atoms): 111 to 398 s each on 32 vCPUs (AMD EPYC).", "PBEsol forces on displaced atoms in VASP (32 atoms): 559 s on 32 vCPUs (Intel Xeon).", "r²SCAN+rVV10 relaxation in VASP (32 atoms): 965 s on 32 vCPUs (AMD EPYC).", "PBEsol permittivity and Born charges by perturbation theory in VASP, 2 runs (32 atoms): 351 to 442 s each on 32 vCPUs (AMD EPYC).", "r²SCAN+rVV10 forces on displaced atoms in VASP, 2 runs (32 atoms): 651 to 872 s each on 32 vCPUs (AMD EPYC).", "r²SCAN+rVV10 forces on a crystal that slides across the grid in VASP (32 atoms): 258 s on 16 vCPUs (Intel Xeon).", "r²SCAN+rVV10 relaxation under constant forces in VASP (32 atoms): 821 s on 32 vCPUs (Intel Xeon).", "r²SCAN+rVV10 levels on a fine mesh in VASP (32 atoms): 172 s on 32 vCPUs (Intel Xeon).", "PBEsol relaxation under constant forces in VASP (32 atoms): 151 s on 32 vCPUs (AMD EPYC).", "PBEsol levels on a fine mesh in VASP, 2 runs (32 atoms): 104 to 110 s each on 32 vCPUs (AMD EPYC, Intel Xeon).", "LDA relaxation in VASP (32 atoms): 193 s on 32 vCPUs (AMD EPYC).", "LDA forces on displaced atoms in VASP (32 atoms): 271 s on 32 vCPUs (Intel Xeon).", "LDA permittivity and Born charges by perturbation theory in VASP (32 atoms): 518 s on 32 vCPUs (Intel Xeon).", "LDA relaxation under constant forces in VASP (32 atoms): 118 s on 32 vCPUs (AMD EPYC).", "LDA levels on a fine mesh in VASP (32 atoms): 96 s on 32 vCPUs (AMD EPYC).", "HSE06 single point in VASP, 3 runs (8 to 32 atoms): 93 to 452 s each on 32 vCPUs (AMD EPYC, Intel Xeon).", "dielectric-dependent hybrid single point in VASP (32 atoms): 383 s on 32 vCPUs (Intel Xeon).", "PBEsol relaxation in VASP, 4 runs (8 to 16 atoms): 9 to 29 s each on 16 vCPUs (AMD EPYC, Intel Xeon).", "PBEsol forces on displaced atoms in VASP (16 atoms): 86 s on 16 vCPUs (AMD EPYC).", "r²SCAN+rVV10 relaxation in VASP, 2 runs (8 to 16 atoms): 81 to 439 s each on 16 vCPUs (AMD EPYC, Intel Xeon).", "PBEsol permittivity and Born charges by perturbation theory in VASP (16 atoms): 111 s on 16 vCPUs (Intel Xeon).", "r²SCAN+rVV10 forces on displaced atoms in VASP (16 atoms): 383 s on 16 vCPUs (AMD EPYC).", "LDA relaxation in VASP, 2 runs (8 to 16 atoms): 22 to 36 s each on 16 vCPUs (AMD EPYC, Intel Xeon).", "LDA forces on displaced atoms in VASP (16 atoms): 42 s on 16 vCPUs (AMD EPYC).", "PBEsol levels on a fine mesh in VASP, 2 runs (8 to 16 atoms): 38 to 85 s each on 16 vCPUs (AMD EPYC, Intel Xeon)."]}